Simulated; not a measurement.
{"material": "amorphous La₀.₆Al₀.₄O₁.₅ on SiGe", "family": "amorphous insulators on silicon, germanium and other cubic channels", "design": {"channel": "SiGe", "host": "La", "guest": "Al", "share": 0.4, "nitrogen": 0}, "what": "one periodic stack of amorphous La₀.₆Al₀.₄O₁.₅ and SiGe(001), with two interfaces", "formula": "Al19La29Ge44O88Si44", "method": "A stack is periodic, with two abrupt interfaces on SiGe(001), and has no native oxide, interlayer, hydrogen or fixed charge. The insulator has just enough extra anions to take the electrons of the faces' cut bonds. The channel is an unstrained, ordered cell of eight atoms, and not a random alloy. The insulator was melted and quenched between the faces by the learned potential PET-MAD, with every mass set to 25 u, under restraints that keep the channel whole, its back bonds free of anions, the anions apart and the film unpolarised. Then r²SCAN relaxed it for up to about eight steps at one k-point, with the channel's inner planes held, and lined up the two sides by the potentials at their atoms. The insulator's edges are medians over 6 cells of the glass alone, which PET-MAD quenched and r²SCAN relaxed. They are from PBE0 with 1/ε∞ of exact exchange, in one snapshot of PET-MAD's zero-point and 300 K vibrations. The channel's edges are HSE06's at r²SCAN's lattice, with the valence edge raised as spin–orbit coupling raises r²SCAN's. The code is our DFT code, but for the channel's lattice and spin–orbit shift and the glass's ε∞, which are VASP's.", "check_against_measurements": {"summary": "This method failed its check, against internal photoemission from one group on 12 channels and photoemission from seven groups on silicon. Between channels, a change in the insulator's conduction edge over the channel's valence edge was 0.68 eV off (root mean square), where 0.5 was allowed and predicting no change gives 0.70. A change of insulator was 0.69 eV off for electrons, against 0.64, and 0.87 for holes, against 0.92. Without silica, both were about twice as far off as predicting no change. Against internal photoemission, the conduction edges of insulators other than silica lay 0.5 eV too low on silicon, on average, and 0.5 eV too high on germanium. Barriers for holes were 0.7 eV too high on average, and Al₂O₃'s and HfO₂'s on silicon 0.9 to 2.3 eV too high. Nine of the alloy channels weren't compared, SiGe among them. The channel's gap, which the barrier for electrons subtracts, is unchecked, as are the density, the permittivity and the bonds.", "properties": {}}, "caveats": ["The potential feels no long-range field, and it sets where the ions near the interface end up, and so the interface's dipole. Melting eight pairs again in r²SCAN moved their mean barriers by up to 0.7 eV, and the standard errors leave that out.", "A stack has a gap if r²SCAN gives it over 0.3 eV at its one k-point. The others are averaged in, and the mean is unsound if they are the majority.", "By our own rule, a cell is partly crystallised if its cations' strongest Bragg peak is over half a perfect crystal's. Glassy ones have 0.15 to 0.4 of it, and some lie between.", "The hybrid's gaps of these glasses can miss those of real films by about 2 eV either way. Silica's is 9.9 eV against a measured 8.9 (Afanas'ev and Stesmans, 2000)."], "this_stack": {"electron_barrier_ev": 2.326, "hole_barrier_ev": 2.761, "r2scan_gap_at_one_k_point_ev": 0.914}, "mean_of_all_stacks": {"electron_barrier_ev": 2.449, "hole_barrier_ev": 2.639, "percent_with_a_gap": 60.0}, "partly_crystallised": false, "strongest_bragg_peak_of_the_cations": 0.187, "mean_atom_of_the_channel_faces": {"bonds_to_insulator_anions": 2.0, "bonds_to_insulator_cations": 0.0, "bonds_along_the_face": 0.0, "share_with_under_four_bonds": 0.062}, "largest_force_left_ev_angstrom": 0.685, "quench_ps": 13.8, "structure_from_learned_potential": {"lattice_angstrom": [[11.106, 0.0, 0.0], [0.0, 11.106, 0.0], [0.0, 0.0, 32.978]], "sites_fractional": [["Si", 0.0384, 0.0185, 0.4226], ["Ge", 0.2571, 0.2363, 0.4203], ["Si", 0.973, 0.483, 0.4253], ["Ge", 0.2761, 0.7578, 0.4145], ["Si", 0.4752, 0.9769, 0.422], ["Ge", 0.7783, 0.2582, 0.4196], ["Si", 0.5321, 0.5144, 0.4262], ["Ge", 0.7419, 0.7347, 0.421], ["Si", 0.1253, 0.3815, 0.3847], ["Ge", 0.385, 0.1182, 0.3761], ["Si", 0.1254, 0.8733, 0.3786], ["Ge", 0.3976, 0.616, 0.3783], ["Si", 0.6262, 0.3717, 0.3818], ["Ge", 0.8954, 0.1204, 0.3791], ["Si", 0.6221, 0.878, 0.3814], ["Ge", 0.8814, 0.6189, 0.3784], ["Si", 0.0103, 0.2553, 0.3381], ["Ge", 0.2465, 0.9998, 0.3357], ["Si", 0.0029, 0.7493, 0.3374], ["Ge", 0.2491, 0.5015, 0.3392], ["Si", 0.5062, 0.2511, 0.3374], ["Ge", 0.7503, 0.0027, 0.339], ["Si", 0.5095, 0.7513, 0.3367], ["Ge", 0.7446, 0.4987, 0.3372], ["Si", 0.1223, 0.125, 0.2947], ["Ge", 0.3778, 0.375, 0.2947], ["Si", 0.1223, 0.625, 0.2947], ["Ge", 0.3778, 0.875, 0.2947], ["Si", 0.6223, 0.125, 0.2947], ["Ge", 0.8778, 0.375, 0.2947], ["Si", 0.6223, 0.625, 0.2947], ["Ge", 0.8778, 0.875, 0.2947], ["Si", 0.0027, 0.0, 0.2526], ["Ge", 0.2472, 0.25, 0.2526], ["Si", 0.0027, 0.5, 0.2526], ["Ge", 0.2472, 0.75, 0.2526], ["Si", 0.5027, 0.0, 0.2526], ["Ge", 0.7472, 0.25, 0.2526], ["Si", 0.5027, 0.5, 0.2526], ["Ge", 0.7472, 0.75, 0.2526], ["Si", 0.1223, 0.375, 0.2105], ["Ge", 0.3778, 0.125, 0.2105], ["Si", 0.1223, 0.875, 0.2105], ["Ge", 0.3778, 0.625, 0.2105], ["Si", 0.6223, 0.375, 0.2105], ["Ge", 0.8778, 0.125, 0.2105], ["Si", 0.6223, 0.875, 0.2105], ["Ge", 0.8778, 0.625, 0.2105], ["Si", 0.0027, 0.25, 0.1684], ["Ge", 0.2472, 0.0, 0.1684], ["Si", 0.0027, 0.75, 0.1684], ["Ge", 0.2472, 0.5, 0.1684], ["Si", 0.5027, 0.25, 0.1684], ["Ge", 0.7472, 0.0, 0.1684], ["Si", 0.5027, 0.75, 0.1684], ["Ge", 0.7472, 0.5, 0.1684], ["Si", 0.1223, 0.125, 0.1263], ["Ge", 0.3778, 0.375, 0.1263], ["Si", 0.1223, 0.625, 0.1263], ["Ge", 0.3778, 0.875, 0.1263], ["Si", 0.6223, 0.125, 0.1263], ["Ge", 0.8778, 0.375, 0.1263], ["Si", 0.6223, 0.625, 0.1263], ["Ge", 0.8778, 0.875, 0.1263], ["Si", 0.0027, 0.0024, 0.0833], ["Ge", 0.2523, 0.2518, 0.0854], ["Si", 0.0041, 0.5001, 0.0866], ["Ge", 0.2505, 0.7512, 0.0828], ["Si", 0.5093, 0.9906, 0.0826], ["Ge", 0.7502, 0.2514, 0.0843], ["Si", 0.5014, 0.4999, 0.0834], ["Ge", 0.755, 0.744, 0.0823], ["Si", 0.1321, 0.3881, 0.0462], ["Ge", 0.3927, 0.1341, 0.045], ["Si", 0.1236, 0.8818, 0.0403], ["Ge", 0.3991, 0.6435, 0.0402], ["Si", 0.632, 0.3811, 0.0422], ["Ge", 0.8884, 0.138, 0.0415], ["Si", 0.6269, 0.8588, 0.0376], ["Ge", 0.8833, 0.6089, 0.0408], ["Si", 0.0251, 0.2647, 0.0031], ["Ge", 0.2336, 0.0537, 0.0034], ["Si", 0.0205, 0.727, 0.0026], ["Ge", 0.2414, 0.53, 0.0022], ["Si", 0.5369, 0.2345, 0.0017], ["Ge", 0.7489, 0.0177, 0.0012], ["Si", 0.5382, 0.7555, 0.9768], ["Ge", 0.7094, 0.5402, 0.9977], ["O", 0.3002, 0.6611, 0.8995], ["O", 0.8238, 0.0707, 0.7065], ["O", 0.3033, 0.4776, 0.6798], ["O", 0.7924, 0.7591, 0.474], ["La", 0.0326, 0.7401, 0.6867], ["O", 0.6653, 0.329, 0.5632], ["La", 0.1844, 0.6052, 0.5155], ["O", 0.7446, 0.4651, 0.9476], ["O", 0.7172, 0.8578, 0.7356], ["O", 0.1367, 0.6501, 0.9837], ["Al", 0.9389, 0.2651, 0.8488], ["O", 0.1668, 0.0713, 0.5547], ["O", 0.9749, 0.3477, 0.9674], ["O", 0.4166, 0.7083, 0.658], ["Al", 0.5199, 0.142, 0.8367], ["La", 0.2617, 0.0338, 0.4963], ["La", 0.0622, 0.4149, 0.7438], ["O", 0.7602, 0.5403, 0.8324], ["La", 0.624, 0.3193, 0.9018], ["O", 0.5398, 0.1114, 0.6072], ["O", 0.8567, 0.307, 0.8934], ["O", 0.8183, 0.2264, 0.8171], ["Al", 0.908, 0.5294, 0.8144], ["O", 0.2329, 0.8268, 0.5262], ["O", 0.4849, 0.4727, 0.8937], ["Al", 0.8771, 0.6357, 0.4975], ["O", 0.7418, 0.3241, 0.7142], ["Al", 0.3948, 0.5588, 0.926], ["O", 0.4374, 0.8603, 0.9728], ["O", 0.8789, 0.3764, 0.4361], ["O", 0.9393, 0.7816, 0.9672], ["O", 0.6162, 0.1284, 0.7836], ["Al", 0.8897, 0.4173, 0.9298], ["O", 0.2897, 0.8634, 0.6035], ["O", 0.992, 0.9729, 0.4658], ["O", 0.5848, 0.7301, 0.8428], ["O", 0.4979, 0.4715, 0.4718], ["La", 0.2178, 0.1856, 0.8028], ["O", 0.0795, 0.2089, 0.7514], ["O", 0.0008, 0.403, 0.8279], ["O", 0.1474, 0.1141, 0.4341], ["Al", 0.7408, 0.0898, 0.8144], ["La", 0.3831, 0.8013, 0.8345], ["O", 0.0606, 0.9244, 0.9114], ["O", 0.2299, 0.8236, 0.6933], ["La", 0.1322, 0.5314, 0.8771], ["O", 0.6559, 0.0781, 0.535], ["O", 0.0454, 0.975, 0.6416], ["O", 0.2914, 0.3598, 0.7682], ["O", 0.668, 0.6451, 0.6967], ["Al", 0.8455, 0.9539, 0.7424], ["O", 0.482, 0.6262, 0.9631], ["Al", 0.5382, 0.0326, 0.6547], ["O", 0.8833, 0.9559, 0.5615], ["O", 0.8363, 0.9799, 0.7957], ["O", 0.5352, 0.5129, 0.7695], ["O", 0.3129, 0.1138, 0.7383], ["La", 0.8059, 0.9916, 0.5003], ["La", 0.5564, 0.9807, 0.9194], ["O", 0.1708, 0.8425, 0.811], ["O", 0.3759, 0.6453, 0.5526], ["O", 0.7617, 0.5431, 0.5158], ["O", 0.9713, 0.6839, 0.5373], ["La", 0.6967, 0.3624, 0.781], ["La", 0.4035, 0.4561, 0.8232], ["Al", 0.9776, 0.5932, 0.5828], ["Al", 0.7236, 0.1841, 0.6924], ["Al", 0.3342, 0.8435, 0.6537], ["O", 0.2082, 0.2293, 0.6646], ["O", 0.6364, 0.9127, 0.656], ["O", 0.4119, 0.1122, 0.5395], ["Al", 0.9143, 0.8919, 0.9305], ["O", 0.3267, 0.2392, 0.4684], ["O", 0.8735, 0.5012, 0.7628], ["O", 0.3694, 0.8806, 0.4374], ["O", 0.2603, 0.6137, 0.8172], ["O", 0.4034, 0.0551, 0.8145], ["Al", 0.3548, 0.8024, 0.5602], ["O", 0.6394, 0.7887, 0.9425], ["O", 0.5803, 0.3772, 0.6417], ["O", 0.8071, 0.9937, 0.9519], ["O", 0.3912, 0.9902, 0.6635], ["O", 0.25, 0.3496, 0.8641], ["O", 0.461, 0.7891, 0.7646], ["Al", 0.7041, 0.7957, 0.6855], ["La", 0.6532, 0.6854, 0.778], ["La", 0.0022, 0.931, 0.8415], ["O", 0.1327, 0.1764, 0.9858], ["O", 0.4971, 0.8695, 0.5509], ["O", 0.989, 0.5615, 0.467], ["La", 0.301, 0.2475, 0.9237], ["O", 0.5681, 0.1372, 0.6941], ["La", 0.1467, 0.4188, 0.6336], ["O", 0.4662, 0.1691, 0.8905], ["O", 0.2955, 0.0485, 0.9537], ["O", 0.2324, 0.6686, 0.455], ["O", 0.138, 0.6348, 0.7451], ["La", 0.248, 0.8444, 0.9361], ["O", 0.5513, 0.3029, 0.8328], ["O", 0.8497, 0.8375, 0.8849], ["O", 0.6062, 0.5724, 0.5741], ["O", 0.4807, 0.2964, 0.9619], ["O", 0.7366, 0.1911, 0.4659], ["O", 0.044, 0.1446, 0.8466], ["O", 0.7522, 0.1949, 0.6389], ["La", 0.1273, 0.0518, 0.7043], ["La", 0.7773, 0.4867, 0.6715], ["La", 0.8405, 0.9915, 0.6305], ["O", 0.9486, 0.5442, 0.9062], ["La", 0.295, 0.1483, 0.6015], ["O", 0.6232, 0.6297, 0.4371], ["Al", 0.5306, 0.0233, 0.5581], ["O", 0.5181, 0.0446, 0.462], ["O", 0.6525, 0.0675, 0.8585], ["O", 0.8468, 0.5114, 0.5978], ["La", 0.3745, 0.291, 0.7062], ["La", 0.0771, 0.8805, 0.5763], ["O", 0.845, 0.7985, 0.662], ["O", 0.009, 0.6501, 0.8231], ["O", 0.9925, 0.4811, 0.6808], ["O", 0.6285, 0.1273, 0.9834], ["Al", 0.1377, 0.694, 0.7946], ["Al", 0.7293, 0.476, 0.5635], ["La", 0.445, 0.5251, 0.6169], ["La", 0.7381, 0.6674, 0.8914], ["La", 0.5474, 0.2357, 0.4964], ["Al", 0.6335, 0.2586, 0.6102], ["O", 0.2797, 0.4693, 0.9521], ["O", 0.3227, 0.3554, 0.5987], ["O", 0.3873, 0.909, 0.8908], ["O", 0.0513, 0.6898, 0.6168], ["La", 0.4827, 0.9987, 0.7494], ["O", 0.093, 0.4911, 0.5693], ["La", 0.5638, 0.6506, 0.514], ["La", 0.3504, 0.6491, 0.7222], ["O", 0.9916, 0.9009, 0.7335]]}, "structure_after_r2scan": {"lattice_angstrom": [[11.106, 0.0, 0.0], [0.0, 11.106, 0.0], [0.0, 0.0, 32.978]], "sites_fractional": [["Si", 0.0232, 0.0203, 0.4215], ["Ge", 0.2451, 0.2364, 0.4172], ["Si", 0.9624, 0.4899, 0.4235], ["Ge", 0.2821, 0.7584, 0.4194], ["Si", 0.4765, 0.9815, 0.4206], ["Ge", 0.772, 0.2639, 0.42], ["Si", 0.525, 0.5131, 0.4222], ["Ge", 0.7279, 0.7352, 0.417], ["Si", 0.1194, 0.3865, 0.3846], ["Ge", 0.3794, 0.121, 0.3755], ["Si", 0.1214, 0.8689, 0.3824], ["Ge", 0.3895, 0.619, 0.3769], ["Si", 0.6244, 0.3716, 0.3801], ["Ge", 0.8846, 0.1241, 0.3784], ["Si", 0.6154, 0.8784, 0.3787], ["Ge", 0.8736, 0.6229, 0.3766], ["Si", 0.007, 0.2555, 0.338], ["Ge", 0.243, 0.9943, 0.3368], ["Si", 0.0029, 0.7499, 0.3374], ["Ge", 0.2454, 0.5006, 0.3381], ["Si", 0.504, 0.2499, 0.3365], ["Ge", 0.7475, 0.0015, 0.3376], ["Si", 0.5057, 0.7493, 0.3352], ["Ge", 0.7434, 0.4974, 0.3358], ["Si", 0.1223, 0.125, 0.2947], ["Ge", 0.3778, 0.375, 0.2947], ["Si", 0.1223, 0.625, 0.2947], ["Ge", 0.3778, 0.875, 0.2947], ["Si", 0.6223, 0.125, 0.2947], ["Ge", 0.8778, 0.375, 0.2947], ["Si", 0.6223, 0.625, 0.2947], ["Ge", 0.8778, 0.875, 0.2947], ["Si", 0.0027, 0.0, 0.2526], ["Ge", 0.2472, 0.25, 0.2526], ["Si", 0.0027, 0.5, 0.2526], ["Ge", 0.2472, 0.75, 0.2526], ["Si", 0.5027, 0.0, 0.2526], ["Ge", 0.7472, 0.25, 0.2526], ["Si", 0.5027, 0.5, 0.2526], ["Ge", 0.7472, 0.75, 0.2526], ["Si", 0.1223, 0.375, 0.2105], ["Ge", 0.3778, 0.125, 0.2105], ["Si", 0.1223, 0.875, 0.2105], ["Ge", 0.3778, 0.625, 0.2105], ["Si", 0.6223, 0.375, 0.2105], ["Ge", 0.8778, 0.125, 0.2105], ["Si", 0.6223, 0.875, 0.2105], ["Ge", 0.8778, 0.625, 0.2105], ["Si", 0.0027, 0.25, 0.1684], ["Ge", 0.2472, 0.0, 0.1684], ["Si", 0.0027, 0.75, 0.1684], ["Ge", 0.2472, 0.5, 0.1684], ["Si", 0.5027, 0.25, 0.1684], ["Ge", 0.7472, 0.0, 0.1684], ["Si", 0.5027, 0.75, 0.1684], ["Ge", 0.7472, 0.5, 0.1684], ["Si", 0.1223, 0.125, 0.1263], ["Ge", 0.3778, 0.375, 0.1263], ["Si", 0.1223, 0.625, 0.1263], ["Ge", 0.3778, 0.875, 0.1263], ["Si", 0.6223, 0.125, 0.1263], ["Ge", 0.8778, 0.375, 0.1263], ["Si", 0.6223, 0.625, 0.1263], ["Ge", 0.8778, 0.875, 0.1263], ["Si", 0.0025, 0.9997, 0.0839], ["Ge", 0.2495, 0.2514, 0.0852], ["Si", 0.9958, 0.5064, 0.0864], ["Ge", 0.2528, 0.7555, 0.0806], ["Si", 0.505, 0.9942, 0.0831], ["Ge", 0.7493, 0.248, 0.0843], ["Si", 0.514, 0.4914, 0.0828], ["Ge", 0.7498, 0.7437, 0.0816], ["Si", 0.1071, 0.3715, 0.0487], ["Ge", 0.3873, 0.1331, 0.0438], ["Si", 0.1188, 0.8786, 0.0393], ["Ge", 0.3671, 0.5957, 0.0412], ["Si", 0.6386, 0.3758, 0.0395], ["Ge", 0.8756, 0.1206, 0.0419], ["Si", 0.6126, 0.8564, 0.0384], ["Ge", 0.8662, 0.6021, 0.0386], ["Si", 0.0087, 0.2447, 0.0038], ["Ge", 0.2335, 0.0428, 0.0024], ["Si", 0.0098, 0.7226, 0.0037], ["Ge", 0.2061, 0.5048, 0.0029], ["Si", 0.5312, 0.2305, 0.9999], ["Ge", 0.7341, 0.0046, 0.0011], ["Si", 0.4989, 0.7738, 0.9807], ["Ge", 0.6901, 0.5394, 0.9924], ["O", 0.2687, 0.6534, 0.9036], ["O", 0.783, 0.0795, 0.7038], ["O", 0.2587, 0.4885, 0.6775], ["O", 0.7782, 0.7698, 0.4681], ["La", 0.9869, 0.7534, 0.6833], ["O", 0.6332, 0.3359, 0.5574], ["La", 0.1498, 0.6185, 0.5148], ["O", 0.7262, 0.4418, 0.9467], ["O", 0.6697, 0.8647, 0.7299], ["O", 0.1259, 0.6403, 0.9877], ["Al", 0.8981, 0.2617, 0.8452], ["O", 0.1323, 0.0845, 0.5536], ["O", 0.9591, 0.3207, 0.9665], ["O", 0.3689, 0.7208, 0.6557], ["Al", 0.4699, 0.1457, 0.8345], ["La", 0.2245, 0.0415, 0.4958], ["La", 0.0019, 0.4301, 0.7422], ["O", 0.7195, 0.5161, 0.8415], ["La", 0.6071, 0.3264, 0.8953], ["O", 0.4995, 0.1244, 0.6044], ["O", 0.8303, 0.2934, 0.8925], ["O", 0.7679, 0.2271, 0.8172], ["Al", 0.8597, 0.5273, 0.8172], ["O", 0.1961, 0.8371, 0.5249], ["O", 0.4778, 0.4987, 0.8991], ["Al", 0.8499, 0.6456, 0.4942], ["O", 0.7129, 0.3348, 0.71], ["Al", 0.3707, 0.5641, 0.9313], ["O", 0.3874, 0.8667, 0.9808], ["O", 0.8751, 0.3801, 0.4356], ["O", 0.9554, 0.7798, 0.9631], ["O", 0.5673, 0.1321, 0.7821], ["Al", 0.8713, 0.3964, 0.9304], ["O", 0.2521, 0.8835, 0.6019], ["O", 0.9778, 0.9839, 0.466], ["O", 0.5294, 0.7128, 0.8357], ["O", 0.488, 0.4641, 0.4668], ["La", 0.1764, 0.2031, 0.8009], ["O", 0.0357, 0.2285, 0.7471], ["O", 0.9574, 0.3994, 0.8239], ["O", 0.1327, 0.118, 0.4303], ["Al", 0.6894, 0.0908, 0.8136], ["La", 0.3381, 0.8191, 0.8291], ["O", 0.0278, 0.9215, 0.9037], ["O", 0.1852, 0.8395, 0.6913], ["La", 0.1015, 0.5333, 0.8738], ["O", 0.6289, 0.083, 0.5363], ["O", 0.9928, 0.9727, 0.6404], ["O", 0.2554, 0.3746, 0.7674], ["O", 0.6101, 0.6529, 0.6921], ["Al", 0.7952, 0.9614, 0.7395], ["O", 0.4388, 0.6354, 0.9767], ["Al", 0.4983, 0.047, 0.652], ["O", 0.849, 0.9593, 0.5582], ["O", 0.7804, 0.9796, 0.7932], ["O", 0.4984, 0.5123, 0.7664], ["O", 0.2625, 0.1248, 0.7365], ["La", 0.7749, 0.0031, 0.4964], ["La", 0.4928, 0.0019, 0.9225], ["O", 0.1219, 0.8463, 0.8073], ["O", 0.3333, 0.6563, 0.5546], ["O", 0.7321, 0.5556, 0.5111], ["O", 0.9401, 0.6945, 0.5346], ["La", 0.6515, 0.3611, 0.777], ["La", 0.3764, 0.4778, 0.8239], ["Al", 0.94, 0.6033, 0.5797], ["Al", 0.6881, 0.1954, 0.6881], ["Al", 0.2918, 0.8589, 0.6524], ["O", 0.1596, 0.2372, 0.6603], ["O", 0.5898, 0.9214, 0.6509], ["O", 0.382, 0.1203, 0.5351], ["Al", 0.8899, 0.8763, 0.9271], ["O", 0.3144, 0.2363, 0.465], ["O", 0.8106, 0.5187, 0.7657], ["O", 0.3681, 0.8918, 0.4379], ["O", 0.2257, 0.6285, 0.8121], ["O", 0.3565, 0.0535, 0.8117], ["Al", 0.317, 0.8145, 0.5598], ["O", 0.5787, 0.7973, 0.9404], ["O", 0.5552, 0.3921, 0.6351], ["O", 0.7913, 0.9737, 0.9529], ["O", 0.3527, 0.0041, 0.6633], ["O", 0.2195, 0.3576, 0.8633], ["O", 0.419, 0.7991, 0.7598], ["Al", 0.6529, 0.8016, 0.6802], ["La", 0.6092, 0.6896, 0.7703], ["La", 0.9544, 0.9303, 0.8367], ["O", 0.1259, 0.1662, 0.9889], ["O", 0.4581, 0.8785, 0.5485], ["O", 0.9731, 0.5749, 0.4645], ["La", 0.2657, 0.2519, 0.9235], ["O", 0.5312, 0.1514, 0.691], ["La", 0.1033, 0.4291, 0.6314], ["O", 0.4096, 0.1714, 0.8854], ["O", 0.2769, 0.0466, 0.9501], ["O", 0.2829, 0.6697, 0.4637], ["O", 0.088, 0.643, 0.7422], ["La", 0.202, 0.8397, 0.9339], ["O", 0.5029, 0.3087, 0.8303], ["O", 0.8134, 0.8195, 0.8842], ["O", 0.5626, 0.5746, 0.5668], ["O", 0.4732, 0.2734, 0.9573], ["O", 0.7273, 0.2066, 0.4672], ["O", 0.0025, 0.1433, 0.84], ["O", 0.7152, 0.1998, 0.6345], ["La", 0.0735, 0.0657, 0.7022], ["La", 0.7325, 0.5015, 0.6659], ["La", 0.7916, 0.9928, 0.6252], ["O", 0.9444, 0.5206, 0.9114], ["La", 0.2615, 0.1625, 0.5993], ["O", 0.6088, 0.6324, 0.4338], ["Al", 0.4967, 0.0309, 0.5559], ["O", 0.5427, 0.0426, 0.4582], ["O", 0.6025, 0.0735, 0.8581], ["O", 0.8067, 0.5235, 0.5933], ["La", 0.3219, 0.3033, 0.7057], ["La", 0.0396, 0.8901, 0.5747], ["O", 0.7935, 0.7929, 0.657], ["O", 0.9677, 0.6455, 0.8216], ["O", 0.9459, 0.4963, 0.6782], ["O", 0.6177, 0.1159, 0.9854], ["Al", 0.0923, 0.6972, 0.7923], ["Al", 0.6927, 0.4863, 0.5576], ["La", 0.4076, 0.5381, 0.6156], ["La", 0.6667, 0.671, 0.8876], ["La", 0.5279, 0.2421, 0.4938], ["Al", 0.6012, 0.2678, 0.605], ["O", 0.2678, 0.4579, 0.9551], ["O", 0.2873, 0.3687, 0.5986], ["O", 0.3524, 0.8961, 0.8912], ["O", 0.0154, 0.6973, 0.6141], ["La", 0.434, 0.0086, 0.7446], ["O", 0.0558, 0.5005, 0.5666], ["La", 0.5115, 0.6545, 0.5087], ["La", 0.2985, 0.6594, 0.7198], ["O", 0.9419, 0.9089, 0.7319]]}, "definitions": "The barrier for holes is the channel's valence edge less the insulator's, and that for electrons is the insulator's conduction edge less the channel's. By our own rule, the glass's valence edge passes over one filled level for every 20 anions, which in oxides usually puts it 0.2 to 0.7 eV under the highest, and with nitrogen can put it further. Its conduction edge passes over up to as many empty levels that are spread over fewer than ten atoms.", "run_times": ["r²SCAN and HSE06 on the channel's crystal in our DFT code (8 atoms): 40 s on 16 vCPUs (AMD EPYC).", "melt, quench and vibrations of the glass with PET-MAD, 6 runs (100 atoms): 806 to 864 s each on 4 vCPUs (Intel Xeon).", "r²SCAN relaxation of the glass in our DFT code, 6 runs (100 atoms): 93 to 363 s each on 16 vCPUs (AMD EPYC, Intel Xeon).", "levels of the glass in our DFT code, once with HSE06 and twice with dielectric-dependent PBE0, 6 runs (100 atoms): 216 to 385 s each on 16 vCPUs (AMD EPYC).", "melt and quench of the insulator on the channel with PET-MAD, 10 runs (224 atoms): 585 to 1,406 s each on 16 vCPUs (AMD EPYC, Intel Xeon).", "r²SCAN relaxation of the stack in our DFT code, 10 runs (224 atoms): 235 to 624 s each on 16 vCPUs (AMD EPYC, Intel Xeon)."]}